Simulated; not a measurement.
{"material": "amorphous Nb₀.₈Ti₀.₂O₂.₄ on monolayer WS₂", "family": "amorphous insulators on monolayer channels", "design": {"channel": "WS2", "host": "Nb", "guest": "Ti", "share": 0.2, "nitrogen": 0}, "what": "one periodic stack of amorphous Nb₀.₈Ti₀.₂O₂.₄ and monolayer WS₂, with two interfaces", "formula": "Nb24Ti6W12H8O76S24", "method": "A stack is periodic, with one perfect trigonal prismatic sheet of 12 formula units between the two faces of a film of the insulator. The film was melted and quenched alone by the learned potential PET-MAD, with every mass set to 25 u, and four hydrogens on each face, which extra anions balance (two H₂O in an oxide). Restraints kept it within 21 Å, the anions apart, and each hydrogen on an anion near its face. That potential, with D3's dispersion, laid the sheet on the film and set the stack's height. Then r²SCAN+rVV10 relaxed its atoms for up to about eight steps at Γ, and r²SCAN at one other k-point lined up the sheet and the film's middle by the potentials at their atoms. The insulator's edges are medians over 6 cells of the glass alone, which PET-MAD quenched and r²SCAN relaxed. They are from PBE0 with 1/ε∞ of exact exchange, in one snapshot of PET-MAD's zero-point and 300 K vibrations. The sheet is cut from the 2H crystal, as r²SCAN+rVV10 relaxes that. Its edges are the free sheet's in HSE06, each moved as spin–orbit coupling moves r²SCAN's. The code is our DFT code, but for the crystal, the spin–orbit shifts and the glass's ε∞, which are VASP's.", "check_against_measurements": {"summary": "This method failed its check, against 20 barriers for holes by photoemission on MoS₂ and WS₂ of one or more layers. A change of insulator was 1.31 eV off (root mean square), where 0.5 was allowed and predicting no change gives 1.28. The values were 1.0 eV off, and the worst, one each of TiO₂ and ZnO, 2.5 eV. Three changes of channel on silica were 0.95 eV off, against 0.57. Six conduction edges by internal photoemission were from 0.4 eV too low to 1.4 eV too high. These figures are from before hydrogen was tethered to the anions in the melt. The channel's gap, which the barrier for electrons subtracts, is unchecked, as are the density, the permittivity and the bonds.", "properties": {}}, "caveats": ["The barriers rest on the dipoles of the film's faces, which the potential and the assumed amount of hydrogen set, and the standard errors leave that out. The potential feels no long-range field, and nothing keeps a film unpolarised. So a stack's barriers are for the film's middle, between faces whose own can differ by 2 eV. An insulator that is grown on a sheet may meet it quite differently, and its screening of the sheet's gap isn't included.", "A stack has a gap if r²SCAN gives it over 0.3 eV at its one k-point. The others are averaged in, and the mean is unsound if they are the majority.", "By our own rule, a cell is partly crystallised if its cations' strongest Bragg peak is over half a perfect crystal's. Glassy ones have 0.15 to 0.4 of it, and some lie between.", "The hybrid's gaps of these glasses can miss those of real films by about 2 eV either way. Silica's is 9.9 eV against a measured 8.9 (Afanas'ev and Stesmans, 2000).", "The quick quench leaves defects in some films, such as molecules of water, or silicon with under four anions."], "this_stack": {"electron_barrier_ev": 0.131, "hole_barrier_ev": 3.073, "r2scan_gap_at_one_k_point_ev": 1.676}, "mean_of_all_stacks": {"electron_barrier_ev": -0.095, "hole_barrier_ev": 3.3, "percent_with_a_gap": 100.0}, "partly_crystallised": false, "strongest_bragg_peak_of_the_cations": 0.293, "closest_pair_across_without_hydrogen": {"atoms": "S–O", "angstrom": 2.89}, "hydrogens_on_no_anion": 0, "oxygens_with_two_or_more_hydrogens": 1, "quench_ps": 13.8, "structure_from_learned_potential": {"lattice_angstrom": [[10.97, 0.0, 0.0], [-5.485, 9.5, 0.0], [0.0, 0.0, 25.407]], "sites_fractional": [["W", 0.1523, 0.6508, 0.0613], ["S", 0.8209, 0.319, 0.0007], ["S", 0.819, 0.3182, 0.123], ["W", 0.3195, 0.9847, 0.0609], ["S", 0.9867, 0.6508, 0.9995], ["S", 0.9866, 0.6523, 0.1226], ["W", 0.1528, 0.1513, 0.0607], ["S", 0.8195, 0.818, 0.9994], ["S", 0.8194, 0.8179, 0.1223], ["W", 0.3197, 0.4846, 0.061], ["S", 0.9863, 0.1525, 0.9996], ["S", 0.9868, 0.151, 0.1227], ["W", 0.486, 0.8177, 0.0608], ["S", 0.1522, 0.4838, 0.0004], ["S", 0.1542, 0.4858, 0.123], ["W", 0.486, 0.3177, 0.0606], ["S", 0.1532, 0.9844, 0.9993], ["S", 0.1531, 0.9849, 0.1222], ["W", 0.6527, 0.6515, 0.0608], ["S", 0.3195, 0.3184, 0.9991], ["S", 0.3198, 0.3181, 0.1221], ["W", 0.8207, 0.9848, 0.0609], ["S", 0.4856, 0.6517, 0.9993], ["S", 0.4862, 0.6519, 0.1223], ["W", 0.6531, 0.152, 0.061], ["S", 0.3183, 0.8168, 0.9999], ["S", 0.3194, 0.8184, 0.1221], ["W", 0.8198, 0.4853, 0.0614], ["S", 0.4865, 0.1506, 0.9994], ["S", 0.4863, 0.1513, 0.1223], ["W", 0.9859, 0.8178, 0.0608], ["S", 0.6534, 0.4846, 0.9994], ["S", 0.652, 0.4847, 0.1223], ["W", 0.9867, 0.3181, 0.0619], ["S", 0.6531, 0.9849, 0.9998], ["S", 0.6539, 0.9854, 0.1216], ["O", 0.6209, 0.2515, 0.7513], ["Ti", 0.9889, 0.2107, 0.501], ["Nb", 0.2847, 0.4564, 0.4252], ["Nb", 0.9974, 0.2613, 0.6957], ["O", 0.7491, 0.8212, 0.8047], ["Ti", 0.2512, 0.6881, 0.5332], ["O", 0.6059, 0.1065, 0.5113], ["O", 0.6112, 0.5026, 0.5802], ["O", 0.4286, 0.5838, 0.7411], ["Nb", 0.1495, 0.8466, 0.636], ["O", 0.3811, 0.1011, 0.5256], ["O", 0.454, 0.344, 0.7105], ["O", 0.7092, 0.4322, 0.679], ["Nb", 0.1166, 0.7452, 0.7747], ["O", 0.0095, 0.3159, 0.5591], ["O", 0.0734, 0.8785, 0.5762], ["O", 0.4562, 0.6219, 0.2903], ["O", 0.151, 0.3272, 0.8478], ["O", 0.3957, 0.2383, 0.4416], ["Ti", 0.5846, 0.9936, 0.3901], ["Ti", 0.6859, 0.2235, 0.6888], ["O", 0.376, 0.7107, 0.6668], ["Nb", 0.2646, 0.1687, 0.5002], ["O", 0.2861, 0.1345, 0.7581], ["O", 0.1296, 0.4572, 0.3841], ["O", 0.458, 0.8594, 0.3437], ["O", 0.7433, 0.0464, 0.3523], ["Ti", 0.5026, 0.0573, 0.5793], ["O", 0.0165, 0.5365, 0.5137], ["O", 0.4208, 0.8401, 0.5319], ["Nb", 0.3372, 0.7271, 0.8512], ["Nb", 0.4039, 0.7476, 0.2836], ["O", 0.0643, 0.1696, 0.652], ["O", 0.1375, 0.9798, 0.676], ["O", 0.2049, 0.6557, 0.2764], ["O", 0.3446, 0.2128, 0.6301], ["O", 0.9421, 0.3059, 0.4565], ["Nb", 0.5825, 0.6408, 0.7839], ["Nb", 0.2311, 0.1816, 0.6893], ["O", 0.1255, 0.4542, 0.6584], ["O", 0.4616, 0.8965, 0.8933], ["Nb", 0.0792, 0.4296, 0.8271], ["O", 0.6072, 0.7431, 0.5399], ["O", 0.9742, 0.0877, 0.7461], ["O", 0.8772, 0.3281, 0.6541], ["O", 0.4722, 0.6689, 0.8398], ["O", 0.6475, 0.3771, 0.4944], ["O", 0.1996, 0.8116, 0.8385], ["O", 0.4526, 0.8893, 0.7904], ["Nb", 0.5406, 0.1963, 0.4615], ["O", 0.4415, 0.5376, 0.4727], ["Nb", 0.4514, 0.8616, 0.7148], ["O", 0.4745, 0.1433, 0.834], ["O", 0.9937, 0.3415, 0.7646], ["O", 0.8393, 0.4688, 0.5812], ["O", 0.4227, 0.4867, 0.6336], ["O", 0.2393, 0.8194, 0.7159], ["O", 0.9848, 0.795, 0.7563], ["O", 0.8402, 0.8839, 0.6082], ["O", 0.4042, 0.9865, 0.4249], ["Nb", 0.9198, 0.8995, 0.5493], ["O", 0.6897, 0.18, 0.9005], ["Nb", 0.8249, 0.5311, 0.5114], ["Nb", 0.0394, 0.5156, 0.4348], ["O", 0.2112, 0.3391, 0.7184], ["Nb", 0.7894, 0.9836, 0.7649], ["O", 0.4908, 0.8664, 0.2253], ["Ti", 0.3196, 0.524, 0.6799], ["O", 0.5749, 0.4726, 0.8045], ["O", 0.0799, 0.0996, 0.5331], ["O", 0.2354, 0.5917, 0.465], ["O", 0.5273, 0.0366, 0.687], ["O", 0.1138, 0.7039, 0.3976], ["Nb", 0.5714, 0.0517, 0.8503], ["O", 0.9274, 0.3993, 0.8757], ["O", 0.1436, 0.9963, 0.4466], ["O", 0.6259, 0.8611, 0.7227], ["O", 0.5844, 0.2265, 0.6194], ["O", 0.1836, 0.8012, 0.5009], ["O", 0.7068, 0.6559, 0.7236], ["Nb", 0.2099, 0.8742, 0.436], ["Nb", 0.462, 0.5386, 0.5482], ["O", 0.6406, 0.1883, 0.4046], ["O", 0.2066, 0.5854, 0.8901], ["Nb", 0.8474, 0.6107, 0.7167], ["O", 0.3778, 0.4517, 0.3664], ["Nb", 0.5371, 0.3774, 0.638], ["O", 0.9682, 0.6785, 0.6602], ["O", 0.8463, 0.711, 0.5148], ["O", 0.3349, 0.936, 0.6132], ["O", 0.2095, 0.6111, 0.7895], ["O", 0.3127, 0.5679, 0.5616], ["O", 0.9428, 0.5545, 0.7652], ["O", 0.3461, 0.2797, 0.8486], ["O", 0.1693, 0.2806, 0.4588], ["O", 0.144, 0.6592, 0.5967], ["Nb", 0.626, 0.9164, 0.5218], ["O", 0.6255, 0.9961, 0.5909], ["Nb", 0.4651, 0.2693, 0.7816], ["O", 0.6031, 0.9053, 0.4468], ["O", 0.8355, 0.0193, 0.5114], ["O", 0.868, 0.5211, 0.4381], ["O", 0.7373, 0.0728, 0.8155], ["O", 0.7877, 0.1343, 0.7105], ["Nb", 0.0019, 0.4583, 0.5982], ["O", 0.3521, 0.335, 0.5389], ["H", 0.5667, 0.8873, 0.2012], ["H", 0.4159, 0.5124, 0.3337], ["H", 0.1404, 0.5843, 0.3002], ["H", 0.8268, 0.1361, 0.3576], ["H", 0.4048, 0.3408, 0.8763], ["H", 0.9637, 0.4517, 0.908], ["H", 0.2597, 0.2944, 0.8463], ["H", 0.783, 0.2645, 0.8922]]}, "structure_after_r2scan": {"lattice_angstrom": [[10.97, 0.0, 0.0], [-5.485, 9.5, 0.0], [0.0, 0.0, 25.407]], "sites_fractional": [["W", 0.1403, 0.6389, 0.0621], ["S", 0.8092, 0.3082, 0.0015], ["S", 0.8071, 0.3063, 0.1242], ["W", 0.3074, 0.9728, 0.0615], ["S", 0.974, 0.6388, 0.0001], ["S", 0.9745, 0.6406, 0.1239], ["W", 0.141, 0.1397, 0.0615], ["S", 0.8077, 0.8062, 0.9996], ["S", 0.8077, 0.8061, 0.1233], ["W", 0.3076, 0.473, 0.0619], ["S", 0.9744, 0.1407, 0.9999], ["S", 0.9746, 0.1385, 0.1237], ["W", 0.4735, 0.8059, 0.0615], ["S", 0.1396, 0.4715, 0.0008], ["S", 0.1416, 0.4732, 0.1242], ["W", 0.4743, 0.3061, 0.0616], ["S", 0.141, 0.9731, 0.9996], ["S", 0.1411, 0.9731, 0.1232], ["W", 0.6407, 0.6398, 0.0616], ["S", 0.3079, 0.3068, 0.9998], ["S", 0.3077, 0.306, 0.1234], ["W", 0.8085, 0.973, 0.0615], ["S", 0.4736, 0.6394, 0.9997], ["S", 0.4743, 0.6401, 0.1235], ["W", 0.6409, 0.1402, 0.0618], ["S", 0.3058, 0.8047, 0.0001], ["S", 0.3069, 0.8061, 0.1233], ["W", 0.8077, 0.4737, 0.0625], ["S", 0.4746, 0.1395, 0.9997], ["S", 0.4737, 0.1393, 0.1235], ["W", 0.9744, 0.8064, 0.0615], ["S", 0.6414, 0.473, 0.0], ["S", 0.64, 0.4732, 0.1236], ["W", 0.9745, 0.3061, 0.0628], ["S", 0.6412, 0.9732, 0.0002], ["S", 0.642, 0.973, 0.1226], ["O", 0.6255, 0.2526, 0.7496], ["Ti", 0.9971, 0.2157, 0.5012], ["Nb", 0.292, 0.4628, 0.4264], ["Nb", 0.0009, 0.2618, 0.6948], ["O", 0.7615, 0.8266, 0.8041], ["Ti", 0.2604, 0.6951, 0.5342], ["O", 0.6126, 0.1113, 0.5104], ["O", 0.6193, 0.5099, 0.5808], ["O", 0.4285, 0.5823, 0.7396], ["Nb", 0.1546, 0.8503, 0.637], ["O", 0.3889, 0.1062, 0.5273], ["O", 0.4607, 0.3528, 0.7097], ["O", 0.7153, 0.4344, 0.6784], ["Nb", 0.1173, 0.745, 0.7744], ["O", 0.0173, 0.3204, 0.5596], ["O", 0.0826, 0.8864, 0.5766], ["O", 0.4436, 0.6228, 0.2897], ["O", 0.1432, 0.3192, 0.8443], ["O", 0.3989, 0.2408, 0.443], ["Ti", 0.5787, 0.9914, 0.3898], ["Ti", 0.6927, 0.2251, 0.687], ["O", 0.3811, 0.7153, 0.666], ["Nb", 0.272, 0.1743, 0.5025], ["O", 0.2981, 0.1424, 0.7582], ["O", 0.1358, 0.461, 0.3853], ["O", 0.4433, 0.8524, 0.3475], ["O", 0.7325, 0.0407, 0.3495], ["Ti", 0.5062, 0.0584, 0.5793], ["O", 0.0237, 0.5403, 0.5145], ["O", 0.429, 0.8501, 0.5346], ["Nb", 0.3386, 0.7285, 0.8501], ["Nb", 0.3922, 0.7492, 0.2845], ["O", 0.0706, 0.1719, 0.6514], ["O", 0.1444, 0.9843, 0.6771], ["O", 0.1941, 0.6591, 0.2763], ["O", 0.3513, 0.2153, 0.6302], ["O", 0.9499, 0.3111, 0.4576], ["Nb", 0.5903, 0.6541, 0.78], ["Nb", 0.2398, 0.1878, 0.6899], ["O", 0.1285, 0.458, 0.6575], ["O", 0.4571, 0.8973, 0.8927], ["Nb", 0.0802, 0.4303, 0.8261], ["O", 0.6123, 0.7494, 0.5399], ["O", 0.9827, 0.0942, 0.7469], ["O", 0.8803, 0.3272, 0.6526], ["O", 0.4805, 0.6807, 0.8358], ["O", 0.6514, 0.3832, 0.4944], ["O", 0.1948, 0.8062, 0.8392], ["O", 0.4483, 0.8954, 0.7906], ["Nb", 0.5473, 0.2019, 0.4615], ["O", 0.4488, 0.5402, 0.4739], ["Nb", 0.4525, 0.8632, 0.7153], ["O", 0.4899, 0.1609, 0.8358], ["O", 0.9996, 0.3486, 0.7613], ["O", 0.8419, 0.469, 0.5811], ["O", 0.4285, 0.4902, 0.6328], ["O", 0.2419, 0.8191, 0.7155], ["O", 0.9876, 0.7974, 0.7545], ["O", 0.846, 0.8884, 0.6069], ["O", 0.4072, 0.9926, 0.4268], ["Nb", 0.9286, 0.9052, 0.5487], ["O", 0.6966, 0.1731, 0.9013], ["Nb", 0.8303, 0.5349, 0.5122], ["Nb", 0.0474, 0.5217, 0.4356], ["O", 0.2165, 0.3421, 0.7173], ["Nb", 0.7974, 0.9891, 0.7656], ["O", 0.4813, 0.8771, 0.229], ["Ti", 0.3234, 0.528, 0.6784], ["O", 0.5872, 0.4849, 0.8], ["O", 0.0874, 0.1072, 0.535], ["O", 0.2446, 0.5978, 0.4656], ["O", 0.5356, 0.0357, 0.686], ["O", 0.1181, 0.7077, 0.3996], ["Nb", 0.572, 0.0536, 0.8511], ["O", 0.9242, 0.3989, 0.8728], ["O", 0.1446, 0.9995, 0.4503], ["O", 0.6213, 0.8518, 0.7293], ["O", 0.5894, 0.2284, 0.6198], ["O", 0.1903, 0.8056, 0.5012], ["O", 0.7118, 0.6633, 0.7189], ["Nb", 0.2125, 0.88, 0.4369], ["Nb", 0.4709, 0.5458, 0.5491], ["O", 0.6419, 0.1894, 0.4041], ["O", 0.2101, 0.5789, 0.887], ["Nb", 0.851, 0.6155, 0.7154], ["O", 0.3853, 0.46, 0.3674], ["Nb", 0.5428, 0.381, 0.6384], ["O", 0.9734, 0.6801, 0.659], ["O", 0.855, 0.7158, 0.5145], ["O", 0.3415, 0.9397, 0.615], ["O", 0.2125, 0.6138, 0.788], ["O", 0.3191, 0.5733, 0.5624], ["O", 0.9443, 0.5565, 0.7645], ["O", 0.3556, 0.2959, 0.8458], ["O", 0.1777, 0.2864, 0.4603], ["O", 0.1507, 0.6652, 0.5969], ["Nb", 0.635, 0.9247, 0.5214], ["O", 0.6405, 0.0095, 0.5898], ["Nb", 0.4781, 0.2799, 0.7811], ["O", 0.6056, 0.9088, 0.4471], ["O", 0.8436, 0.0226, 0.5101], ["O", 0.8736, 0.5206, 0.4391], ["O", 0.7363, 0.0742, 0.814], ["O", 0.7918, 0.1301, 0.7088], ["Nb", 0.0081, 0.4631, 0.5975], ["O", 0.3584, 0.3407, 0.5405], ["H", 0.5601, 0.8984, 0.2063], ["H", 0.415, 0.5186, 0.3339], ["H", 0.1302, 0.572, 0.2938], ["H", 0.8178, 0.1306, 0.3505], ["H", 0.4082, 0.3611, 0.8735], ["H", 0.9537, 0.4585, 0.9036], ["H", 0.2623, 0.2959, 0.8429], ["H", 0.7886, 0.2595, 0.8927]]}, "definitions": "The barrier for holes is the channel's valence edge less the insulator's, and that for electrons is the insulator's conduction edge less the channel's. By our own rule, the glass's valence edge passes over one filled level for every 20 anions, which in oxides usually puts it 0.2 to 0.7 eV under the highest, and with nitrogen can put it further. Its conduction edge passes over up to as many empty levels that are spread over fewer than ten atoms.", "run_times": ["r²SCAN and HSE06 on the channel in our DFT code, 2 runs (3 to 12 atoms): 22 to 28 s each on 16 vCPUs (AMD EPYC, Intel Xeon).", "melt, quench and vibrations of the glass with PET-MAD, 6 runs (102 atoms): 1,759 to 2,333 s each on 4 vCPUs (AMD EPYC).", "r²SCAN relaxation of the glass in our DFT code, 6 runs (102 atoms): 398 to 823 s each on 16 vCPUs (AMD EPYC).", "levels of the glass in our DFT code, once with HSE06 and twice with dielectric-dependent PBE0, 6 runs (102 atoms): 441 to 710 s each on 16 vCPUs (AMD EPYC).", "melt and quench of the film with PET-MAD, 16 runs (114 atoms): 836 to 2,286 s each on 4 vCPUs (AMD EPYC, Intel Xeon).", "relaxation of the sheet on the film with PET-MAD and D3, 16 runs (150 atoms): 235 to 990 s each on 4 vCPUs (AMD EPYC, Intel Xeon).", "r²SCAN+rVV10 relaxation of the stack in our DFT code, 16 runs (150 atoms): 60 to 110 s each on 16 vCPUs (AMD EPYC)."]}